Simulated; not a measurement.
{"formula": "Sr2Cu3In", "space_group": "Fmmm", "property": "electric field gradients and quadrupole couplings", "method": {"name": "r²SCAN", "program": "dft", "known_error": "In our tests on 74 crystals, 83 quadrupole couplings of various elements lay typically 10% from the measured ones, and within 25% four times in five, though small ones can be far off."}, "notes": ["The gradients are for atoms at rest. Vzz is the tensor's principal value of largest size. A coupling is the size of eQVzz/h, for the isotope's tabulated quadrupole moment Q (Stone, IAEA, INDC(NDS)-0833, 2021). A site's number counts its element's sites in the structure's order.", "Spin–orbit coupling is left out, which can move the gradients at and beside In. In our tests it moved some heavy elements' by next to nothing, and Bi's in Bi₂Se₃ by over half."], "caution": "Some of these results are doubtful; see the notes after them.", "values": {"sites": {"Sr1": {"Vzz_1e21_V_per_m2": 1.94, "asymmetry": 0.77, "isotope": "87Sr", "quadrupole_coupling_size_MHz": 14.3, "highest_NQR_line_MHz": 2.27}, "Sr2": {"Vzz_1e21_V_per_m2": -4.52, "asymmetry": 1.0, "isotope": "87Sr", "quadrupole_coupling_size_MHz": 33.4, "highest_NQR_line_MHz": 5.08}, "Cu1": {"Vzz_1e21_V_per_m2": 3.47, "asymmetry": 0.28, "Vzz_axis": "along a", "isotope": "63Cu", "quadrupole_coupling_size_MHz": 18.4, "highest_NQR_line_MHz": 9.34}, "Cu2": {"Vzz_1e21_V_per_m2": 3.79, "asymmetry": 0.14, "Vzz_axis": "along a", "isotope": "63Cu", "quadrupole_coupling_size_MHz": 20.1, "highest_NQR_line_MHz": 10.1}, "In": {"Vzz_1e21_V_per_m2": null}}}, "structure": {"cell": {"a": 9.031, "b": 8.728, "c": 15.195}, "sites": [["Sr", "8f", 0.25, 0.25, 0.25], ["Sr", "8g", 0.2392, 0, 0], ["Cu", "8i", 0, 0, 0.1609], ["Cu", "16m", 0, 0.2606, 0.4204], ["In", "8i", 0, 0, 0.3359]], "relaxed_in": "r²SCAN", "starting_structure": "a guess, made by putting other elements into a known structure and scaling its cell"}, "ground_state": {"method": "r²SCAN", "program": "dft", "energy_above_hull_meV_per_atom": 114, "magnetic_order": "none"}, "notes_on_the_results": {"notes": ["In 10²¹ V/m², Vzz comes out as +0.81 (asymmetry 0.88) at In. That isn't given as a value, since it changes much with the k-points.", "By Löwdin's projections, Cu1's d orbitals hold 9.79 electrons, and dxy + dx²−y² − (dxz + dyz)/2 − dz² is −0.03, with z along the axis of Vzz; Cu2's d orbitals hold 9.79 electrons, and dxy + dx²−y² − (dxz + dyz)/2 − dz² is −0.03, with z along the axis of Vzz. These counts move charge from anions to cations, so they compare only between sites with like neighbours, and to about 0.03 electron. A positive imbalance makes Vzz more positive, but uneven p orbitals, which aren't counted, often outweigh it.", "At Sr1 and Sr2, a coarser mesh of k-points may change the gradient by up to a quarter, or by 0.04 × 10²¹ V/m² where it is small.", "Where the asymmetry is near 1, Vzz's sign and axis say little."]}, "run_times": {"this_property": ["r²SCAN single point with electric field gradients (12 atoms, 600 k-points): 23 s on 16 vCPUs (AMD EPYC).", "r²SCAN single point with electric field gradients (12 atoms, 288 k-points): 59 s on 4 vCPUs (AMD EPYC).", "r²SCAN single point (12 atoms, 288 k-points): 81 s on 4 vCPUs (AMD EPYC).", "Together these used 15 vCPU-minutes."]}}